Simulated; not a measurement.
{"formula": "Ca6Mg7", "space_group": "R-3m", "property": "plasma frequency and Fermi velocity", "method": {"name": "r²SCAN", "program": "The DFT code and BoltzTraP2 26.3.1", "known_error": "In our tests on 28 metals, its plasma frequencies missed the measured ones by 13% in the median and were mostly too high, most of all in the magnets Fe and FeSn, at 1.7 and 2.6 times the measured."}, "notes": ["BoltzTraP2 interpolated the bands from 3818 irreducible k-points. The sums over the Fermi surface are at 300 K, without spin–orbit coupling. The plasma frequency is Drude's, unscreened. All electrons are taken to have one mean free path λ, which isn't calculated. Correlations that make electrons heavier are left out."], "structure": {"cell": {"a": 6.329, "c": 34.854}, "sites": [["Ca", "6c", 0, 0, 0.1668], ["Ca", "6c", 0, 0, 0.3476], ["Ca", "6c", 0, 0, 0.4494], ["Mg", "3a", 0, 0, 0], ["Mg", "18h", 0.1661, 0.8339, 0.7405]], "relaxed_in": "r²SCAN", "starting_structure": "a calculated one from the Alexandria database"}, "values": {"plasma_frequency_eV": 4.24, "rms_fermi_velocity_1e5_m_per_s": 5.25, "resistivity_times_mean_free_path_1e-16_ohm_m2": 15.2, "lowest_plasma_frequency_eV": 4.18, "highest_plasma_frequency_eV": 4.27, "resistivity_times_mean_free_path_along_best_axis_1e-16_ohm_m2": 15.2, "resistivity_times_mean_free_path_along_worst_axis_1e-16_ohm_m2": 15.4}, "ground_state": {"method": "r²SCAN", "program": "dft", "energy_above_hull_meV_per_atom": 28, "magnetic_order": "none"}, "notes_on_the_results": {"notes": ["The plasma frequency is 4.27 eV in the ab plane and 4.18 along c, with a root mean square of 4.24. On their own k-mesh, these sums have 0.78 states per eV and atom at the Fermi level.", "The resistivity times λ is 15.2 × 10⁻¹⁶ Ω m² in the ab plane and 15.4 along c, with a harmonic mean of 15.2."]}, "run_times": {"this_property": ["r²SCAN single point with band energies, 12 runs (13 atoms, 196 k-points): from 10 s (bands at 32 k-points) to 1.7 min (bands at 1,909 k-points) on 16 vCPUs (AMD EPYC), summing to 7.0 min.", "BoltzTraP2, band interpolation and Boltzmann transport, 5 runs (13 atoms): from 3 s (9 bands, 32 irreducible k-points) to 14 s (10 bands, 1,248 irreducible k-points) on 4 vCPUs (AMD EPYC), summing to 35 s.", "BoltzTraP2, band interpolation and Boltzmann transport (13 atoms, 10 bands, 3,818 irreducible k-points): 60 s on 32 vCPUs (AMD EPYC).", "Together these used 2.4 vCPU-hours."]}}